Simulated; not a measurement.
{"formula": "K6IBr5", "space_group": "C2/m", "property": "Bader charges", "method": {"name": "r²SCAN+rVV10, with Bader's analysis of the density", "program": "our DFT code", "known_error": "In our tests on over 100 crystals, our DFT code's and VASP's mean charges of an element differed by 0.01 e in the median, and by about 0.3 e at most, in perchlorates, where our DFT code's match a calculation with all the electrons."}, "notes": ["A Bader charge is not an oxidation state: in a salt it's usually smaller, and in an alloy it also counts how the atoms share the space.", "Our own script averages the atoms' charges, and gives any maximum of the density on a bond between two like atoms of a non-metal or metalloid to those atoms.", "The values leave out spin–orbit coupling.", "The remaining notes are on the crystal's structure and ground state.", "The gap of a halide in r²SCAN+rVV10 is typically 25 to 35% too narrow, by our tests.", "With spin–orbit coupling a gap in r²SCAN+rVV10 is usually too narrow, so it needn't be nearer the real one than the gap without."], "structure": {"cell": {"a": 8.112, "b": 14.046, "c": 8.109, "beta": 109.51}, "sites": [["K", "4i", 0.2597, 0, 0.7445], ["K", "8j", 0.2421, 0.3275, 0.7441], ["I", "2a", 0, 0, 0], ["Br", "2d", 0, 0.5, 0.5], ["Br", "4g", 0, 0.3331, 0], ["Br", "4h", 0, 0.1636, 0.5]], "relaxed_in": "r²SCAN+rVV10", "starting_structure": "a calculated one from the Alexandria database"}, "values": {"mean_charges_e": {"K": 0.84, "I": -0.81, "Br": -0.84}, "mean_basin_volumes_Å3": {"K": 22.1, "I": 58.8, "Br": 48.7}}, "ground_state": {"method": "r²SCAN+rVV10", "program": "our DFT code", "energy_above_hull_meV_per_atom": 5, "magnetic_order": "none"}, "run_times": {"this_property": ["Our DFT code, r²SCAN+rVV10 single point with Bader charges (12 atoms, 96 k-points): 7 s on 16 vCPUs (AMD EPYC)."]}}